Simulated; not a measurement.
{"formula": "CdIrBr6", "space_group": "C2/m", "property": "magnetic ordering temperature, exchange couplings and magnons", "method": {"name": "r²SCAN+rVV10 fit to collinear orders' energies, with a classical Monte Carlo", "program": "The DFT code and UppASD 6.0.2", "known_error": "On insulators in our tests, it came within a quarter of the measured ordering temperature for 8 of 17, and was mostly too high."}, "notes": ["These values belong to the calculated collinear order, which may well not be the real one, and another order would have others.", "The couplings are from the energies of collinear orders, with the relaxed crystal held. 16 runs were made, in cells of up to 32 atoms. The k-meshes have 24 to 48 points.", "The Curie–Weiss temperature is much rougher than an ordering temperature, and can have the wrong sign where couplings compete.", "With the same couplings, quantum spins S would have mean-field and Curie–Weiss temperatures (S + 1)/S times as large as these classical ones.", "The values leave out spin–orbit coupling.", "The remaining notes are on the crystal's structure and ground state.", "Without a U, the gap in r²SCAN+rVV10 of a compound with moments on an open d shell can be several times too narrow.", "The magnetic orders were compared without spin–orbit coupling, which is strong on Ir, and can change which is lowest.", "r²SCAN+rVV10 can choose the wrong magnetic order, or give one to a crystal that really has none."], "caution": "Some of these results are doubtful; see the notes after them.", "values": {"neel_temperature_K": null}, "structure": {"cell": {"a": 8.021, "b": 10.041, "c": 6.817, "beta": 109.26}, "sites": [["Cd", "2a", 0, 0, 0], ["Ir", "2c", 0, 0, 0.5], ["Br", "4i", 0.2677, 0, 0.4028], ["Br", "8j", 0.1264, 0.1731, 0.7719]], "relaxed_in": "r²SCAN+rVV10", "starting_structure": "a calculated one from the Alexandria database"}, "ground_state": {"method": "r²SCAN+rVV10", "program": "dft", "energy_above_hull_meV_per_atom": 100, "magnetic_order": "antiferromagnetic", "kind_of_order_is_decided_in_this_method": false}, "notes_on_the_results": {"notes": ["The fit is too poor for any of the figures below to be given as a value. Such a misfit comes from couplings of more than two spins, from orbitals that are filled differently in different orders, or from longer couplings than could be fitted.", "They are fitted to E = −Σ J e·e over pairs of unit vectors, so a positive J favours parallel spins. There are 5 couplings, out to 8.6 Å, which take in those of longer bonds. Of the couplings, 4 are too small to tell from none, and taken as none. The fit misses the energies by 0.23 meV per spin, where those energies span 0.95 meV per spin. The spins are Ir 1.0 μB, by the orders' net moments.", "The chief couplings in meV, each with the first atom's number of such neighbours and how their spins lie: Ir–Ir −0.34 (2 at 6.82 Å, opposed).", "All of one atom's couplings add up to: Ir +0.68 meV. In such a sum each counts as positive where it favours this order. In the model, parallel spins lie 0.68 meV per spin above this order, with the structure held.", "In the model this order is stable against every small turn, so no spiral, canting or other order lies lower.", "In a classical Monte Carlo (UppASD) it orders at 0.09 K, against 2.6 K in mean field. Its couplings of over a twentieth of the strongest join the spins only into chains. The Monte Carlo's figure then rests on what little holds the order together, and on the shape of the sample that was simulated, so it isn't given as a value. Whether and where the real crystal orders would also depend on quantum fluctuations and on the anisotropy, which is left out. The Curie–Weiss temperature is −2.6 K for these classical spins.", "Magnons, by UppASD's linear spin-wave theory without anisotropy: their band is 1.4 meV wide, and long waves travel at 1.4 km/s in the fastest direction. The long waves' speed in the slowest direction couldn't be settled.", "The remaining notes are on the crystal's structure and ground state.", "Started from a learned potential's guess instead, DFT relaxes the crystal into another form, with space group C2/m and 29.59 Å³ per atom, which is 19 meV per atom lower, and which the energy above the hull doesn't count.", "The magnetic order is undecided, since the lowest states are too close to rank with confidence.", "The gap depends on the order: in r²SCAN+rVV10 and on the same k-points, another state, with a net moment of 1.0 μB per formula unit, has a gap that is 0.07 eV narrower."]}, "run_times": {"this_property": ["r²SCAN+rVV10 single point, 16 runs (spin-polarised): from 6 s (16 atoms, 45 k-points) to 30 s (32 atoms, 3×3×3 k-mesh) on 16 vCPUs, summing to 4.6 min.", "UppASD, classical Heisenberg Monte Carlo temperature scan with the model's ground state and spin waves (2 spins and 2 couplings per cell, supercells of some thousands of spins): 24 s on 16 vCPUs (AMD EPYC).", "Together these used 80 vCPU-minutes."]}}